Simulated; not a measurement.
{"formula": "Na6OsO6(O2)", "space_group": "P-1", "property": "Bader charges", "method": {"name": "r²SCAN, with Bader's analysis of the density", "program": "our DFT code", "known_error": "In our tests on over 100 crystals, our DFT code's and VASP's mean charges of an element differed by 0.01 e in the median, and by about 0.3 e at most, in perchlorates, where our DFT code's match a calculation with all the electrons."}, "notes": ["Sites are numbered by element in the order of the structure's list, and are given only where an element's atoms differ by 0.05 e or more.", "A Bader charge is not an oxidation state: in a salt it's usually smaller, and in an alloy it also counts how the atoms share the space.", "Our own script averages the atoms' charges, and gives any maximum of the density on a bond between two like atoms of a non-metal or metalloid to those atoms.", "The values leave out spin–orbit coupling."], "caution": "The crystal's structure or ground state is in some doubt; see the notes after the results.", "structure": {"cell": {"a": 5.613, "b": 5.634, "c": 6.155, "alpha": 103.95, "beta": 90.3, "gamma": 101.62}, "sites": [["Na", "2i", 0.1293, 0.3003, 0.5544], ["Na", "2i", 0.2823, 0.5836, 0.1065], ["Na", "2i", 0.4636, 0.8478, 0.7334], ["Os", "1a", 0, 0, 0], ["O", "2i", 0.0671, 0.7017, 0.826], ["O", "2i", 0.1348, 0.9416, 0.2546], ["O", "2i", 0.3039, 0.1714, 0.9452], ["O", "2i", 0.4571, 0.5528, 0.4135]], "relaxed_in": "r²SCAN", "starting_structure": "a calculated one from the Alexandria database"}, "values": {"mean_charges_e": {"Na": 0.88, "Os": 2.92, "O": -1.03}, "charges_of_unlike_sites_e": {"O1": -1.12, "O2": -1.12, "O3": -1.1, "O4": -0.77}, "mean_basin_volumes_Å3": {"Na": 8.2, "Os": 9.0, "O": 15.8}}, "ground_state": {"method": "r²SCAN", "program": "our DFT code", "energy_above_hull_meV_per_atom": 12, "magnetic_order": "none"}, "notes_on_the_results": {"notes": ["The remaining notes are on the crystal's structure and ground state.", "The crystal's relaxation began in space group R-3 with 15 atoms in the primitive cell, and didn't keep that symmetry.", "In r²SCAN, a gap as narrow as this crystal's is often half the real one, or less."]}, "run_times": {"this_property": ["Our DFT code, r²SCAN single point with Bader charges (15 atoms, 240 k-points): 44 s on 4 vCPUs (Intel Xeon)."]}}